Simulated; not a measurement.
{"property": "formation energy and charge levels of a defect in a 2D semiconductor or insulator", "host": "monolayer h-BN (honeycomb)", "formula": "BN", "defect": "Ag on a site of B beside an adatom of H", "symbol": "Ag_B–H_ad", "series": ["Atoms on a site of B, beside an adatom of H, in monolayer h-BN, with what is put in changing", "Monolayers with Ag on the site of a cation beside H as an adatom, with the host changing"], "method": "Plane-wave PAW DFT in our DFT code, on a free-standing monolayer that repeats only in its plane, with no symmetry and no vibrations. r²SCAN+rVV10 made 89 rough relaxations in a cell of 50 sites at one k-point, from different sites, remade bonds, random moves and net spins, and from the lowest neutral shapes among 120 relaxations in a learned potential. The search had no starts from the learned potential PET-MAD. In 3,051 other cases its starts gave a neutral form over 0.1 eV (4% of a typical gap) below the other first starts' in 1.0%, and such a form of another defect in 2.4%. That test covered only neutral states. r²SCAN+rVV10 relaxed the lowest few at each charge in the main cell of 162 sites at Γ, and HSE06, which has no dispersion here, relaxed the lowest few of those, and each charge's shape at the next. r²SCAN+rVV10 also tried HSE06's lowest. rev-vdW-DF2 relaxed only r²SCAN+rVV10's lowest, or failing that HSE06's. Each of these three functionals has its own lattice, which is held. Forces were brought under 0.025 eV/Å. The charges from −2 to +2 were tried. The screened hybrid is a single point on HSE06's structure. It is r²SCAN with a share of exact exchange that follows the sheet's calculated screening, from 18% at short range to 100% at long range. Spin–orbit coupling is only in the values that name it, which are single points with any moment along the normal. Each listed charge's lowest state in the main cell was tested by our DFT code's search for lower electronic states. A charged cell is corrected to a lone defect by our own form of the dielectric-slab correction (after Komsa and others, Phys. Rev. X 4, 031044), with r²SCAN+rVV10's static polarisabilities and the far atoms' potentials.", "lab_check_and_known_error": "This kind missed its lab check for levels, sites and ionisation energies, and passed it for the type of doping. The levels were measured by tunnelling in Mo and W dichalcogenides on substrates, while these sheets are free, and are themselves uncertain by 0.1 to 0.35 eV. With spin–orbit shifts added, HSE06's one-electron levels missed 21 measured depths by 0.30 eV on average (14% of the gap, against a mark of 10%), mostly by being shallower, and ordered 87% of clearly different pairs rightly. Its charge transition levels missed 12 by 0.29 eV (15%), the screened hybrid's by 0.27 (14%), and both ordered only 55% rightly. HSE06 had the measured type of doping in 24 of 26 cases, and the site, shape or spin in 10 of 14, some of them measured on thicker crystals, and two hosts' ionisation energies missed by 3% on average. Before doubtful measurements were set aside those were 25 of 29, 10 of 15 and, for three hosts, 6%. No formation energy was checked against a measurement. In r²SCAN+rVV10, and mostly in Mo and W dichalcogenides, a cell about twice as large moved formation energies and levels by 0.02 eV on average (under 1% of the mean energy or gap), though a shallow carrier's can move by 0.2. In that functional VASP repeated 49 formation energies to 0.02 eV on average (0.7% of their mean size), and 99 levels to under 0.01 eV (0.3% of the gap). In 59 cases from across this kind, a search with three times the starts found an HSE06 state that was over 0.1 eV lower (4% of a typical gap) at 10 of 195 charges, by up to 0.85 eV, though at none in a Mo or W dichalcogenide.", "definitions": "A defect counts as named while its guests stay near their sites and no other atom leaves its own by most of a bond. Other defects of the same atoms, such as swaps, weren't searched in full. Charge transition levels are thermodynamic, between the lowest shapes and spins found at each charge, and include the weakly screened energy of charging a sheet in vacuum. Of the band gaps, only the screened hybrid's and G₀W₀'s have that energy too, so a level just beyond another method's edge (a negative depth) can be inside a free sheet's gap. The screened hybrid's depths can be a few tenths of an eV too large, as its gap is mostly wider than G₀W₀'s and lacks spin–orbit coupling. A substrate or a dielectric would narrow the gap, and make donors and acceptors shallower. A carrier spreads over the cell if its mean weight on the outer half of the atoms is over 60% of that on all. A charge that is only such a carrier isn't counted, and a method that doesn't hold a charge has no value for its levels. A defect that is positive at mid-gap acts as a donor, and one that is negative as an acceptor, while a neutral one may still be a deep trap. There two charges are given where a level lies within 0.1 eV, and a neutral defect's spread carrier counts as given up. The screening length is 2π times the in-plane polarisability. One-electron levels are Kohn–Sham eigenvalues above that method's valence band, aligned by the far atoms with no charge correction. They're among the ten bands on either side of the last filled one, less those that spread over the cell. Without spin or spin–orbit coupling each holds two electrons. HSE06's solid reservoirs have r²SCAN+rVV10's cells, which are scaled to its own minimum unless they hold layers, chains or molecules. In a limit that is rich in one of the host's elements, the monolayer sets the other's, and no further compound is considered. A method in which the monolayer is unstable against its elements has no such limits. Heights count from the bent sheet, and nearest atoms are in Å from the defect's middle, with z along the normal. Moments are Hirshfeld's. A small v is a vacancy.", "notes": ["The bottom of this sheet's conduction band is a weakly bound state near the vacuum level, so depths from it are less sure.", "Ag_B–H_ad(+1) is counted, in r²SCAN+rVV10 and the runs that start from it, with a net spin of 0 μB.", "Ag_B–H_ad(+1) bends or strains the whole cell, so its energy depends on the cell's size.", "Ag_B–H_ad(-1) bends or strains the whole cell, so its energy depends on the cell's size.", "At the charge +2, HSE06 didn't hold a further hole at the defect.", "At the charge -2, HSE06 didn't hold a further electron at the defect."], "host_values": {"lattice_constants_Å": {"HSE06": [2.495], "r²SCAN+rVV10": [2.499], "rev-vdW-DF2": [2.509]}, "bonds_in_HSE06_Å": {"B–N": [1.44]}, "band_gap_eV": {"HSE06": 5.67, "screened hybrid": 7.72, "r²SCAN+rVV10": 5.21, "rev-vdW-DF2": 4.36, "r²SCAN+rVV10 with spin–orbit coupling": 5.21, "G₀W₀ from r²SCAN, on HSE06's structure": 7.34}, "valence_band_from_the_vacuum_eV": {"HSE06": -6.57, "screened hybrid": -7.85, "r²SCAN+rVV10": -6.04, "rev-vdW-DF2": -5.97, "r²SCAN+rVV10 with spin–orbit coupling": -6.04}, "static_screening_length_in_r²SCAN+rVV10_Å": 8.6, "formation_energy_eV_per_formula_unit": {"HSE06": -2.67, "r²SCAN+rVV10": -2.69, "rev-vdW-DF2": -2.55}}, "formation_energy_when_neutral_eV": {"caution": "Some of these results are doubtful; see the notes after them.", "from fcc Ag, H₂ gas and α-B": {"HSE06": 7.41, "r²SCAN+rVV10": 7.41, "rev-vdW-DF2": 7.13}, "on the two limits": "They are lower bounds, since a guest's own compounds with the host's elements may form first, which can raise them by several eV.", "B-rich, with Ag from fcc Ag and H from H₂ gas": {"HSE06": 7.41, "r²SCAN+rVV10": 7.41, "rev-vdW-DF2": 7.13}, "N-rich, with Ag from fcc Ag and H from H₂ gas": {"HSE06": 4.74, "r²SCAN+rVV10": 4.73, "rev-vdW-DF2": 4.58}, "notes_on_the_results": {"caution": ["The defect bends or strains the whole cell, so its energies depend on the cell's size, and a substrate would change them."]}}, "energy_to_part_it_into_its_two_neutral_defects_eV": {"HSE06": 4.45, "r²SCAN+rVV10": 4.24, "rev-vdW-DF2": 4.31}, "charge_with_the_Fermi_level_at_mid_gap": {"HSE06": "0", "screened hybrid": "0", "r²SCAN+rVV10": "0 or -1", "rev-vdW-DF2": "0"}, "charges_stable_within_the_gap": {"HSE06": [0, -1], "screened hybrid": [1, 0, -1]}, "charge_transition_levels": [{"transition": "(+1/0)", "caution": "Some of these results are doubtful; see the notes after them.", "from_the_vacuum_eV": {"HSE06": -6.73, "screened hybrid": -6.74, "r²SCAN+rVV10": -6.55, "rev-vdW-DF2": -6.51, "r²SCAN+rVV10 with spin–orbit coupling": -6.55}, "above_the_valence_band_eV": {"HSE06": -0.16, "screened hybrid": 1.11, "r²SCAN+rVV10": -0.51, "rev-vdW-DF2": -0.53, "r²SCAN+rVV10 with spin–orbit coupling": -0.51}, "below_the_conduction_band_eV": {"HSE06": 5.83, "screened hybrid": 6.61, "r²SCAN+rVV10": 5.71, "rev-vdW-DF2": 4.9, "r²SCAN+rVV10 with spin–orbit coupling": 5.71}, "notes_on_the_results": {"caution": ["At the charge +1, r²SCAN+rVV10 has another shape or spin than HSE06, and rev-vdW-DF2 starts from that."]}}, {"transition": "(0/-1)", "from_the_vacuum_eV": {"HSE06": -3.6, "screened hybrid": -3.65, "r²SCAN+rVV10": -3.39, "rev-vdW-DF2": -3.62, "r²SCAN+rVV10 with spin–orbit coupling": -3.38}, "above_the_valence_band_eV": {"HSE06": 2.96, "screened hybrid": 4.2, "r²SCAN+rVV10": 2.66, "rev-vdW-DF2": 2.35, "r²SCAN+rVV10 with spin–orbit coupling": 2.66}, "below_the_conduction_band_eV": {"HSE06": 2.7, "screened hybrid": 3.52, "r²SCAN+rVV10": 2.55, "rev-vdW-DF2": 2.01, "r²SCAN+rVV10 with spin–orbit coupling": 2.55}}], "agreement_of_the_methods": "HSE06, r²SCAN+rVV10 and rev-vdW-DF2 agree on the sign of the formation energy from the elements, and span 0.28 eV, or 4% of the largest. HSE06, screened hybrid, r²SCAN+rVV10 and rev-vdW-DF2 agree on its charge at mid-gap, though a level lies close to there. From the vacuum, the 4 functionals' (+1/0) levels span 0.23 eV, or 4% of HSE06's gap. From the vacuum, the 4 functionals' (0/-1) levels span 0.26 eV, or 5% of HSE06's gap.", "states": [{"charge": 1, "method": "HSE06", "net_spin_μB": 2, "structure": "One Ag lies 1.81 Å along the normal and 0.12 Å sideways from a site of B, with 3 N at 2.18 (×2) and 2.57 Å. One H lies 0.68 Å along the normal and 0.56 Å sideways from a site of B, with 1 N at 1.01 Å. The sheet bends by 0.6 Å across the cell. The Ag and the H are 2.60 Å apart.", "largest_moments_μB": ["N 0.62", "N 0.62", "Ag 0.17", "N 0.10"], "Bader_charges_e": ["Ag +0.73", "H +0.41"], "one_electron_levels_in_the_gap_eV": {"HSE06": ["3.03: up, empty, 79% on Ag, 13% on N, 7% on B", "5.54: up, empty, 49% on B, 31% on N, 16% on Ag", "5.59 (×2): up, empty, 70% on B, 26% on N", "0.68: down, empty, 77% on N, 12% on B, 7% on Ag", "1.63: down, empty, 73% on N, 13% on B, 12% on Ag", "3.17: down, empty, 78% on Ag, 14% on N, 7% on B", "5.55 (×2): down, empty, 62% on B, 28% on N, 10% on Ag"], "r²SCAN+rVV10 with spin–orbit coupling": ["0.17: empty", "0.21: empty", "2.36 (×2): empty", "4.84 (×2): empty", "4.89 (×2): empty", "4.96 (×2): empty", "5.15 (×2): empty"]}, "charge_correction_eV": 0.95, "nearest_atoms": ["Ag 0.10 0.05 2.20", "H -0.29 -0.16 -0.36", "N -1.10 -0.63 0.03", "N 1.61 -0.75 0.85", "N 0.15 1.77 0.87", "B -2.33 0.13 0.11", "B -1.06 -2.08 0.10", "B 1.47 -2.11 0.37", "B -1.09 2.33 0.39", "B 2.73 0.10 0.53", "B 1.45 2.32 0.54", "N -2.30 1.56 0.19", "N 0.21 -2.77 0.16", "N 2.67 1.54 0.48"]}, {"charge": 0, "method": "HSE06", "net_spin_μB": 1, "structure": "One Ag lies 1.77 Å along the normal and 0.06 Å sideways from a site of B, with 2 N at 2.10 Å. From it, that site's other neighbours are 1 N at 2.74 Å. One H lies 0.55 Å along the normal and 0.53 Å sideways from a site of B, with 1 N at 1.01 Å. The sheet bends by 0.6 Å across the cell. The Ag and the H are 2.47 Å apart.", "largest_moments_μB": ["N 0.31", "N 0.31", "Ag 0.22"], "Bader_charges_e": ["Ag +0.70", "H +0.43"], "one_electron_levels_in_the_gap_eV": {"HSE06": ["0.00: up, filled, 76% on N, 13% on Ag, 10% on B", "0.04: up, filled, 76% on N, 12% on Ag, 10% on B", "3.60: up, empty, 79% on Ag, 13% on N, 7% on B", "0.35: down, filled, 79% on N, 11% on B, 7% on Ag", "2.32: down, empty, 64% on N, 24% on Ag, 11% on B", "3.78: down, empty, 78% on Ag, 14% on N, 8% on B"], "r²SCAN+rVV10 with spin–orbit coupling": ["0.31: filled", "0.36: filled", "1.54: empty", "2.86: empty", "3.09: empty"]}, "nearest_atoms": ["Ag 0.12 0.07 2.14", "H -0.29 -0.17 -0.28", "N -1.16 -0.67 -0.16", "N 0.14 1.71 0.83", "N 1.55 -0.73 0.83", "B -2.34 0.10 0.00", "B -1.09 -2.08 0.01", "B -1.08 2.28 0.40", "B 1.43 -2.08 0.40", "B 2.69 0.08 0.61", "B 1.42 2.29 0.61", "N -2.32 1.54 0.17", "N 0.17 -2.77 0.18", "N 2.67 1.54 0.60"]}, {"charge": -1, "method": "HSE06", "net_spin_μB": 0, "structure": "One Ag lies 1.95 Å along the normal and 0.09 Å sideways from a site of B, with 2 N at 2.19 Å. From it, that site's other neighbours are 1 N at 2.86 Å. One H lies 0.27 Å along the normal and 0.49 Å sideways from a site of B, with 1 N at 1.02 Å. The sheet bends by 0.7 Å across the cell. The Ag and the H are 2.39 Å apart.", "Bader_charges_e": ["Ag +0.54", "H +0.47"], "one_electron_levels_in_the_gap_eV": {"HSE06": ["0.07 (×2): filled, 77% on N, 14% on B, 9% on Ag", "0.54: filled, 73% on N, 13% on B, 12% on Ag", "0.93: filled, 68% on N, 18% on B, 13% on Ag", "1.33: filled, 75% on N, 13% on B, 7% on Ag", "2.21: filled, 64% on N, 23% on Ag, 11% on B", "4.60: empty, 79% on Ag, 13% on N, 8% on B"], "r²SCAN+rVV10 with spin–orbit coupling": ["0.02 (×2): filled", "0.09 (×2): filled", "0.18 (×2): filled", "0.64 (×2): filled", "0.97 (×2): filled", "1.41 (×2): filled", "2.41 (×2): filled", "3.92 (×2): empty"]}, "charge_correction_eV": 0.87, "nearest_atoms": ["Ag -0.25 0.15 2.56", "H 0.25 -0.15 0.24", "N 1.13 -0.65 0.19", "N -0.12 1.73 1.05", "N -1.56 -0.76 1.05", "B 1.06 -2.07 0.27", "B 2.32 0.11 0.27", "B 1.06 2.31 0.60", "B -1.48 -2.07 0.60", "B -1.38 2.29 0.76", "B -2.67 0.05 0.76", "N 2.32 1.56 0.39", "N -0.19 -2.79 0.40", "N -2.66 1.53 0.74"]}], "run_times": ["r²SCAN+rVV10 single point in our DFT code (50 atoms): 9 s on 4 vCPUs (AMD EPYC).", "r²SCAN+rVV10 rough relaxations of the search, up to eight in turn, in our DFT code, 18 runs (51 atoms): 39 to 3,166 s each on 4 vCPUs (AMD EPYC 9755).", "relaxations with a learned potential, and not DFT (51 atoms): 14 s on one shared H100.", "r²SCAN+rVV10 single point in our DFT code, 5 runs (162 to 163 atoms): 28 to 161 s each on 16 vCPUs (AMD EPYC, AMD EPYC 9755).", "r²SCAN+rVV10 relaxation in our DFT code, 9 runs (163 atoms): 165 to 6,098 s each on 16 vCPUs (AMD EPYC 9755, Intel Xeon 6975P-C).", "HSE06 single point in our DFT code (162 atoms): 16 s on one H200.", "HSE06 relaxation in our DFT code, 10 runs (163 atoms): 18 to 108 s each on one H100.", "HSE06 search for a lower electronic state in our DFT code, 3 runs (163 atoms): 30 to 45 s each on one H100.", "r²SCAN+rVV10 search for a lower electronic state in our DFT code, 4 runs (163 atoms): 263 to 1,005 s each on 16 vCPUs (AMD EPYC 9755, Intel Xeon 6975P-C).", "screened hybrid single point in our DFT code (162 atoms): 33 s on one H200.", "screened hybrid single point with a search for a lower electronic state in our DFT code, 3 runs (163 atoms): 48 to 99 s each on one H100.", "rev-vdW-DF2 single point in our DFT code (162 atoms): 27 s on 16 vCPUs (AMD EPYC).", "rev-vdW-DF2 relaxation with a search for a lower electronic state in our DFT code, 3 runs (163 atoms): 176 to 568 s each on 16 vCPUs (AMD EPYC 9755).", "r²SCAN+rVV10 spin–orbit single point in our DFT code (162 atoms): 14 s on one H200.", "r²SCAN+rVV10 spin–orbit single point with a search for a lower electronic state in our DFT code, 3 runs (163 atoms): 18 to 29 s each on one H100."]}